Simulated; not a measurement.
{"formula": "La2IrPtZn4", "space_group": "Amm2", "property": "Bader charges", "method": {"name": "r²SCAN, with Bader's analysis of the density", "program": "our DFT code", "known_error": "In our tests on over 100 crystals, our DFT code's and VASP's mean charges of an element differed by 0.01 e in the median, and by about 0.3 e at most, in perchlorates, where our DFT code's match a calculation with all the electrons."}, "notes": ["A Bader charge is not an oxidation state: in a salt it's usually smaller, and in an alloy it also counts how the atoms share the space.", "Our own script averages the atoms' charges, and gives any maximum of the density on a bond between two like atoms of a non-metal or metalloid to those atoms.", "Electrons between the atoms, as in an electride, count as an atom's unless the density has a maximum there.", "The values leave out spin–orbit coupling."], "structure": {"cell": {"a": 7.673, "b": 4.141, "c": 10.077}, "sites": [["La", "2a", 0, 0, 0], ["La", "2b", 0.5, 0, 0.1311], ["Ir", "2a", 0, 0, 0.2764], ["Pt", "2b", 0.5, 0, 0.8497], ["Zn", "4c", 0.1956, 0, 0.7185], ["Zn", "4c", 0.2982, 0, 0.4091]], "relaxed_in": "r²SCAN", "starting_structure": "a calculated one from the Open Quantum Materials Database"}, "values": {"mean_charges_e": {"La": 1.47, "Ir": -1.44, "Pt": -1.4, "Zn": -0.03}, "mean_basin_volumes_Å3": {"La": 21.9, "Ir": 24.1, "Pt": 24.1, "Zn": 17.0}}, "ground_state": {"method": "r²SCAN", "program": "our DFT code", "energy_above_hull_meV_per_atom": 15, "magnetic_order": "none"}, "run_times": {"this_property": ["Our DFT code, r²SCAN single point with Bader charges (8 atoms, 600 k-points): 65 s on 4 vCPUs (AMD EPYC)."]}}